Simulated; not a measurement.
{"fragment": "SiH3SiH2SiH2", "formula": "Si3H7", "covered_by": "CO*, 10 in the cell, or 8.6 a nm²", "face": "NiSi(111)", "about": "Part of a network of reactions for the thermal atomic layer deposition of NiSi on itself. The slab was cut from the crystal at rev-vdW-DF2's lattice (a = 5.156, b = 3.364, c = 5.600 Å), and is 8.2 Å thick, with its lowest 57% of atoms held and Ni and Si outermost. In rev-vdW-DF2 it had the lowest surface energy, by only 1 to 3%, of 39 endings of 9 low-index faces that aren't polar, each in its smallest cell, at chemical potentials midway between those of the film's equilibria with its two neighbouring solids. In rev-vdW-DF2's tests of this slab with Cl, CO and an adatom, a finer k-mesh than the energies' moved an energy of adsorption by up to 0.01 eV (0.8%), a wider cell (where the site was the same) by 0.009 eV (0.7%), and more held layers by 0.03 eV (2.3%), where the percentages are of those energies' mean size.", "method": "Plane-wave PAW DFT in our DFT code. rev-vdW-DF2 made the structures and vibrations, from starts that learned potentials proposed, and r²SCAN+rVV10, optB88-vdW and RPBE are single points on those structures. optB88-vdW is close kin to rev-vdW-DF2, so their agreement shows little. RPBE has no dispersion, so it binds large fragments too weakly, to the slab and to each other. A star marks what is adsorbed. Energies are electronic, with no zero-point energy unless they say so. PET-MAD ran with D3 dispersion. The slab is Ni42Si48, with its lowest 51 atoms held, in a cell of 1.16 nm² by 27.5 Å, with a dipole correction. Its k-mesh is 2×2 shifted for structures and 3×3 shifted for energies, which are extrapolated from a Gaussian smearing of 0.2 eV. Each energy had a search for lower electronic states. rev-vdW-DF2's also tested for a magnet, and the other methods have spin only where it found one. In a bond or a structure the slab's atoms are marked (s) and the layer's (l), and z is from the slab's highest atom under the layer alone. Atoms count as bonded within 1.22 times the sum of their covalent radii plus 0.1 Å, and hollows of different stacking aren't told apart. Wavenumbers are with the slab held still, so by the reduced mass the stretch of a bond to one of its atoms is too low, by up to about half where that atom is much the lighter. The layer is held still too, so the stretch of a heavy atom's bond to one of its light atoms can be several times too low. The layer's copies are spectators, and whatever the equation names is added to them. Every structure has that same count, which stay whole on the slab but are arranged anew, and its energy is taken against the layer alone, as its own search arranged it, which needn't be the lowest way. What is added can squeeze the spectators into the rest of a small cell, which can cost more than on a wide face at this coverage. Only a metal atom that is added, bare or in a complex, may bond to spectators, and not if one of its ligands is their like. Any other bond to one counts as another species, and so as another step. Whether such a layer would form, or last at a process's temperature, isn't tested here.", "the_layer_alone_in_rev-vdW-DF2": {"copies_by_their_bonds": {"C to 1 Ni": 6, "C to 2 Si": 2, "C to 1 Ni and 3 Si; O to 1 Si": 2}, "it_rebuilds_the_face": "It moves atoms of the slab by up to about 0.8 Å."}, "known_errors": ["Against 9 binding energies of H, O and small molecules on Ru, Rh and Ir, derived from measurements, the mean absolute error was 0.33 eV (29% of the mean size) in rev-vdW-DF2, 0.49 (43%) in r²SCAN+rVV10, 0.33 (29%) in optB88-vdW and 0.29 (25%) in RPBE. In rev-vdW-DF2, all of them were too strong. RPBE's error is mostly that of NH₃ and two alkanes, which it binds too weakly or not at all. In rev-vdW-DF2, 7 differences between them of over 0.2 eV (0.61 on average) were 25% off, and 100% had the right sign. So rev-vdW-DF2 missed our pass mark (0.2 eV and 25%, with differences under 50% off and 85% right in sign). Trends between faces are barely tested. No measured case had a halogen, a precursor or a large ligand, or was on Mo or a compound.", "That check is of clean faces. Among spectators only two values were checked, water's binding among O on Ru and CO's barrier to burning among O on Rh (with 0.44 of a layer, against the measured 0.5), and the mean absolute error was 0.18 eV (20% of the mean size) in rev-vdW-DF2, 0.33 (37%) in r²SCAN+rVV10, 0.18 (21%) in optB88-vdW and 0.27 (30%) in RPBE. These are too few for a pass.", "A lower arrangement may exist. A fragment that is no step's reactant has seldom had such a start.", "Of 161 random states and tops on covered faces, a search twice as long from another seed found one lower by over 0.1 eV for 29 (18%), by 1.12 eV at most, and only a higher one for 25. It found one for 1 of the 2 that had none.", "In 14 random cases with no spin in the narrower cells, VASP's r²SCAN+rVV10 gave the saddles' heights over their two ends within 0.008 eV of this program's on average (1.0% of their mean size), and 0.04 eV at worst."], "search": "The learned potential PET-MAD relaxed 118 starts, and then 64 changes to the lowest. Some were set aside, as two spectators came within bonding distance (33 starts); it bonded to a spectator (23 starts); a spectator rose out of contact with the slab (1 start); one of the slab's atoms left its site (1 start). Another learned potential relaxed the lowest again. DFT relaxed 3 of the proposed structures.", "reaction": "3 SiH4(g) → SiH3SiH2SiH2* + 2.5 H2(g)", "its_energy_eV": {"covered": {"rev-vdW-DF2": -0.42, "r²SCAN+rVV10": -0.35, "optB88-vdW": -0.47, "RPBE": 0.57, "range": "1.04 eV, 230% of their mean size (0.12 eV without RPBE)", "signs": "differ, but only by RPBE's"}, "clean": {"rev-vdW-DF2": -1.06, "r²SCAN+rVV10": -1.17, "optB88-vdW": -1.0, "RPBE": -0.12}}, "rise_from_the_clean_face_eV": {"rev-vdW-DF2": 0.63, "r²SCAN+rVV10": 0.82, "optB88-vdW": 0.53, "RPBE": 0.68, "range": "0.29 eV, 44% of their mean size (0.29 eV without RPBE)", "signs": "agree"}, "in_rev-vdW-DF2": {"bonded": "Si to 1 Si", "bonded_on_the_clean_face": "Si to 1 Ni and 1 Si; H to 1 Ni", "bonds_to_the_slab_Å": {"Si1–Si(s)": [2.4]}, "own_bonds_Å": {"Si1–H2": 1.5, "Si1–H3": 1.5, "Si1–Si4": 2.35, "Si4–H5": 1.49, "Si4–H6": 1.49, "Si4–Si7": 2.35, "Si7–H8": 1.49, "Si7–H9": 1.49, "Si7–H10": 1.49}, "bader_charge_e": 0.22, "bader_charges_e": {"Si1": 1.25, "Si4": 1.39, "Si7": 1.99}, "work_function_eV": {"the_layer_alone": 5.61, "with_it": 5.33}, "wavenumbers_cm-1": "38 44 75 85 105 115 142 261 339 373 405 430 489 503 628 639 690 726 842 887 895 916 919 2139 2149 2152 2157 2162 2171 2181", "to_the_nearest_spectators_Å": ["H2–O(l) 2.48", "H3–C(l) 2.52", "Si4–O(l) 3.25"], "structure_Å": "Si1 0.00 0.00 2.19; H2 0.69 1.32 2.27; H3 -1.45 0.33 2.02; Si4 0.31 -0.97 4.30; H5 1.75 -0.83 4.67; H6 -0.09 -2.40 4.37; Si7 -1.05 0.39 5.65; H8 -2.48 0.13 5.32; H9 -0.74 1.82 5.36; H10 -0.81 0.12 7.10; Si(s) 0.66 -0.74 0.01; O(l) -0.10 3.66 2.03; C(l) -3.93 0.23 1.60; O(l) 2.20 -3.03 2.63"}, "notes_on_the_results": {"doubts": ["SiH3SiH2SiH2*, with the layer, moves an atom of the slab by about 0.78 Å, so it doesn't simply lie on the face as that was cut."]}, "run_times": ["a search for a fragment's layers with the learned potential PET-MAD (132 atoms): 4,384 s on 16 vCPUs (AMD EPYC).", "anneals by molecular dynamics, and relaxations with a learned potential, and not DFT (110 atoms): 133 s on one shared H100.", "relaxations with a learned potential, and not DFT, 2 runs (110 to 120 atoms): 2 s each on one shared H100.", "rev-vdW-DF2 relaxation of a slab in our DFT code, 8 runs (110 to 120 atoms): 96 to 432 s each on 16 vCPUs (AMD EPYC, Intel Xeon).", "rev-vdW-DF2 single point on a slab in our DFT code, with a search for lower electronic states, 4 runs (110 to 120 atoms): 45 to 464 s each on 16 vCPUs (AMD EPYC, Intel Xeon).", "a search for a fragment's poses with the learned potential PET-MAD (100 atoms): 625 s on 16 vCPUs (AMD EPYC).", "a search for a fragment's poses among spectators with the learned potential PET-MAD (120 atoms): 877 s on 16 vCPUs (AMD EPYC).", "r²SCAN+rVV10 single point on a slab in our DFT code, with a search for lower electronic states, 2 runs (110 to 120 atoms): 196 to 269 s each on 16 vCPUs (AMD EPYC, Intel Xeon).", "optB88-vdW single point on a slab in our DFT code, with a search for lower electronic states, 2 runs (110 to 120 atoms): 102 to 108 s each on 16 vCPUs (AMD EPYC, Intel Xeon).", "RPBE single point on a slab in our DFT code, with a search for lower electronic states, 2 runs (110 to 120 atoms): 49 to 96 s each on 16 vCPUs (AMD EPYC, Intel Xeon).", "rev-vdW-DF2 force constants of an adsorbate by finite differences in our DFT code, 2 runs (120 atoms): 452 to 459 s each on 16 vCPUs (AMD EPYC)."]}